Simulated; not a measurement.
{"title": "A matched pair for the selective deposition of Mo: MoO₂Cl₂, with pyridine as the inhibitor, on TiN(100) and on HfO₂", "precursor": "MoO₂Cl₂ [dichlorodioxomolybdenum]", "inhibitor": "pyridine", "co-reactant": "H₂ [hydrogen]", "series": ["Selective deposition: MoO₂Cl₂ [dichlorodioxomolybdenum], after pyridine, on two surfaces. The first is each member in turn, and the second is amorphous HfO₂ with 6.7 OH per nm²", "Selective deposition: MoO₂Cl₂ [dichlorodioxomolybdenum], after each inhibitor, on two surfaces. The first is bare TiN(100), and the second is amorphous HfO₂ with 6.7 OH per nm²"], "method": "Plane-wave PAW DFT, on periodic slabs. Learned potentials quenched any glass and proposed the poses and paths, and r²SCAN+rVV10 refined the lowest, so it gives the structures, bond lengths and charges. The other functionals' energies are single points on those structures, with hybrids only where the slab has a gap. A lower pose or path may exist, and only a few sorts of first reaction were searched. On a layer those were up to three sorts at what is left of the surface, and one attack on the inhibitor.", "known_errors": "Such calculations failed our test of whether they predict a measured selectivity. A kinetic rule, which we fixed beforehand, turned their energies into a call of growth on one surface, on the other, or with no selectivity. It was right for 22 of 50 published cases (44%), where always saying “no selectivity” is right for 25. Of the 25 selective cases it got 6 and had 3 backwards, and it called 9 of the other 25 selective. Where all the functionals agreed it was right for 19 of 38. On 24 further cases it got 11, as does that same guess. This tests the slabs, the energies and that rule together, and says nothing of any one energy's accuracy. The simpler comparisons of rates that are given here weren't tested themselves, and neither they nor the methods' agreement should be read as a forecast of whether or where a film grows. Each surface is one small, ideal patch, which is taken to stay as it is. A rate is that of the most reactive site that was found, however scarce, so a face with few such sites can seem as reactive as one with many. Steps, grain boundaries, dirt, later reactions, the precursor's decomposition in the gas and the growth of nuclei are left out, so a ratio of first steps' rates isn't a film's selectivity. This method's transition states missed our check against measurements: r²SCAN+rVV10 put 18 of 19, mostly of small molecules on silicon and metals, lower against the gas than experiments do, and was off by 0.38 eV on average (76% of their mean size, or 3.7 decades in a rate at 250 °C), and rev-vdW-DF2 by 0.30 eV (59%). A second check judged r²SCAN+rVV10's mean errors by pass marks that we fixed beforehand. Its measurements are mostly of small molecules, and its desorptions mostly of weakly bound ones, near 200 K. The 55 free-energy barriers to desorption from metals were 22% off, mostly too high, which passes, but is no better than guessing one value for all (rev-vdW-DF2 was 30% off, mostly too low, and misses). Without Au and Ag r²SCAN+rVV10's error is 32%, which would miss. The 31 on bare oxides and graphite were 18% off, which passes (rev-vdW-DF2 was 29% off, and misses). The 20 prefactors of desorption were 1.5 decades off, mostly too high, which only just passes, but is no better than guessing one value for all. The 16 free-energy barriers to a first reaction on metals were 26% off, mostly too low, which misses (rev-vdW-DF2 was 26% off, mostly too low, and misses). The 14 free-energy barriers to a layer's decomposition on metals were 51% off, mostly too high, which misses, and is no better than guessing one value for all (rev-vdW-DF2 was 50% off, and misses). The worst was four times too high, in a perfect layer that left its fragments no free site, and 3 more layers gave no value. The 10 chances that a precursor reacts at a collision were 4.2 decades off, too high in 8, which misses, and is no better than guessing one value for all (rev-vdW-DF2 was 4.0 decades off, too high in 8, and misses). About half of those references are our estimates from the dose that saturates a face, whereas the calculation is for its best site. The 12 chances that H₂ or CH₄ reacts at a collision with a metal were 1.6 decades off, too high in 12, which passes (rev-vdW-DF2 was 1.0 decades off, too high in 10, and passes). The 43 full layers' densities were 27% off, which misses. On metals the outcome was right for 42 of 43 molecules that react on heating, and 18 of 27 that leave whole, which misses. Another 5 of its slowest cases hadn't ended. No rate was checked for a precursor of Mo, Ru or Hf, on a native oxide, or for any precursor on a layer. ", "definitions": "Energies are electronic ones, in eV, with no zero-point term. A binding energy, a top and a reaction energy count from the surface and the molecule apart, and are negative where they lie lower. A reaction's top is its highest saddle, or what stands in for one, and its products may lie higher still. Its barrier is that top above the whole molecule's bound state, as it's given. No barrier was searched between that state and the gas or a path's start, so the desorption barrier is taken as the binding's size. A reaction's values are those of the site where its path was followed, and its product may lie lower at another. A table of the fastest reaction's rates takes each method's own fastest at each temperature. But on a layer each reaction's way in from the gas was followed too, and gives the top where it's the harder step. A layer's loss counts from the intact layer, with any co-reactant apart. It's that of one of the better-held molecules, so a weaker one may go sooner, and the last ones later. A method that has no value for it is given r²SCAN+rVV10's in the fates. Those and the uptakes are a freshly dosed layer's, before any co-reactant. A star marks what is bound to the surface, and ·H a molecule or ligand that has taken up a hydrogen.", "rates": {"about": "Rates are by transition-state theory, from each named method's energies on r²SCAN+rVV10's structures, with a value for each temperature. The spread is the range of the methods' logarithms. rev-vdW-DF2 and optB88-vdW are close kin, so their agreement shows little. Gases are ideal, with their translation, rigid rotation, symmetry number and spin. Calculated vibrations are r²SCAN+rVV10's harmonic ones, of the whole molecule and of the surface's light atoms that it engages. A small imaginary one counts as real, and any under 50 cm⁻¹ is raised to that. Vibrations from the clean face are r²SCAN+rVV10's harmonic ones for the same sort of state without the inhibitor, so they leave out any entropy that crowding takes. Estimated vibrations come from a rule of ours, which turns a gas's rigid motions into soft vibrations and is fitted to calculated ones, so their prefactors are only typical ones. On 919 calculated states, most of them outside that fit, it misses the free energy's thermal part by 12% on average (about 13-fold in a rate at 280 °C), and by far more with bulky ligands, so it's shifted to match a like calculated state where there is one. Every site is taken to cover 0.2 nm², to match the calculated one, to ignore its neighbours and to trap each molecule that strikes it while it's empty. Desorption follows from that by detailed balance. “At once” marks a constant over kT/h, about 10¹³ s⁻¹, where this theory fails and no spread is given. A reaction's rate is how fast an unreacted site is converted for good, if that were its only reaction. A product can fall back until its by-product leaves, or until a further step uses it up, which is assumed to take a second. Only the time that a site spends unreacted is counted, so a rate can exceed that step's. A layer's group that leaves as a molecule counts as lost only once it's in the gas. An H atom that splits off an arriving molecule on a metal is assumed not to return. The rate includes the wait for a molecule, so it can't exceed the collisions, and methods that all reach that limit may still differ on the barrier. Tunnelling, other conformers and a weakly bound molecule's free gliding are left out, so the spread isn't the whole error. These are single steps on an ideal face, and not rates of growth.", "celsius": [250, 400, 550], "pressures_Pa": {"precursor": 10, "inhibitor": 100, "co-reactant": 100}}, "surfaces": {"TiN(100)": {"is": "bare TiN(100)", "work_function_eV": {"r²SCAN+rVV10": 2.79}}, "HfO₂": {"is": "amorphous HfO₂ with 6.7 OH per nm²", "note": "This is one patch of 1.2 nm² of one glass, whose sites differ from each other and from other patches'.", "slab's_band_edges_from_the_vacuum_eV": {"r²SCAN+rVV10": {"highest_filled": -5.69, "lowest_empty": -1.4}, "HSE06-D3(BJ)": {"highest_filled": -6.39, "lowest_empty": -1.07}}}}, "precursor_on_the_clean_surfaces": {"TiN(100)": {"cell": "1.16 nm², 104 atoms before the gas, 3×3 k-points and 540 eV", "whole_molecule": {"held_by": "2 bonds between its O and the face's Ti, 1 bond between its Mo and the face's N and 2 bonds between its Cl and the face's Ti", "shortest_distances_Å": {"its O to the face's Ti": 1.91, "its Mo to the face's N": 2.03, "its Cl to the face's Ti": 2.45}, "its_most_stretched_bond": "Mo–Cl, by 13%", "bader_charge_of_the_bound_molecule_e": -1.6, "binding_energy_eV": {"r²SCAN+rVV10": -4.87, "rev-vdW-DF2": -4.16, "optB88-vdW": -4.36, "spread": "0.71 eV (15%)"}, "vibrations": "calculated", "desorption": {"log10_prefactor_per_second_at_400_C": 18.5, "log10_rate_constant_per_second": {"r²SCAN+rVV10": [-27.1, -16.9, -10.5], "rev-vdW-DF2": [-20.3, -11.6, -6.1], "optB88-vdW": [-22.2, -13.1, -7.4], "spread": [6.8, 5.3, 4.4]}}}, "fastest_reaction_by_r²SCAN+rVV10_at_400_C": {"equation": "MoO₂Cl₂ → MoO₂Cl* + Cl*", "doubts": ["Some of these results are doubtful; see the notes after them."], "sort": "scission of its Mo–Cl bond", "lengths_at_its_top_Å": {"Mo–Cl, parting": 4.0}, "bader_charge_of_the_gas's_atoms_at_its_end_e": -1.69, "reaction_energy_eV": {"r²SCAN+rVV10": -4.26, "rev-vdW-DF2": -3.53, "optB88-vdW": -3.77, "spread": "0.73 eV (17%)"}, "vibrations": "calculated", "log10_prefactor_per_second_at_400_C": 12.6, "notes_on_the_results": {"doubts": ["By r²SCAN+rVV10 at 400 °C its product mostly falls back, so its rate rests on the assumed further step, and would be higher if that is quicker."]}}}, "HfO₂": {"cell": "1.19 nm², 105 atoms before the gas, 1×1 k-points and 540 eV", "doubts": ["Some of these results are doubtful; see the notes after them."], "whole_molecule": {"held_by": "2 bonds between its Mo and the face's O, 1 bond between its O and the face's Hf, 1 hydrogen bond between its Cl and the face's H and 1 hydrogen bond between its O and the face's H", "shortest_distances_Å": {"its Mo to the face's O": 2.07, "its O to the face's Hf": 2.21, "its Cl to the face's H": 2.14}, "its_most_stretched_bond": "Mo–Cl, by 9%", "bader_charge_of_the_bound_molecule_e": -0.22, "binding_energy_eV": {"r²SCAN+rVV10": -1.92, "rev-vdW-DF2": -1.5, "optB88-vdW": -1.7, "HSE06-D3(BJ)": -1.88, "ωB97M-V": -1.86, "spread": "0.42 eV (22%)"}, "vibrations": "calculated", "desorption": {"log10_prefactor_per_second_at_400_C": 18.1, "log10_rate_constant_per_second": {"r²SCAN+rVV10": [0.8, 4.7, 7.1], "rev-vdW-DF2": [4.8, 7.8, 9.7], "optB88-vdW": [3.0, 6.4, 8.5], "HSE06-D3(BJ)": [1.3, 5.0, 7.4], "ωB97M-V": [1.4, 5.1, 7.5], "spread": [4.0, 3.1, 2.6]}}}, "fastest_reaction_by_r²SCAN+rVV10_at_400_C": {"equation": "O–H* + MoO₂Cl₂ → O–MoO₂Cl* + HCl", "doubts": ["Some of these results are doubtful; see the notes after them."], "sort": "exchange of its Cl with the face's O–H", "lengths_at_its_top_Å": {"O–H, parting": 1.37, "H–Cl, forming": 1.44, "Mo–O, forming": 1.89}, "reaction_energy_with_the_by_product_in_the_gas_eV": {"r²SCAN+rVV10": -1.02, "rev-vdW-DF2": -0.77, "optB88-vdW": -0.89, "HSE06-D3(BJ)": -1.1, "ωB97M-V": -1.01, "spread": "0.33 eV (32%)"}, "the_same_with_the_product_settled_to_a_lower_form_which_the_rates_do_not_use_eV": {"r²SCAN+rVV10": -1.22, "rev-vdW-DF2": -0.93, "optB88-vdW": -1.05, "HSE06-D3(BJ)": -1.31, "ωB97M-V": -1.21, "spread": "0.38 eV (31%)"}, "desorption_barrier_of_the_by_product_eV": {"r²SCAN+rVV10": 0.36, "rev-vdW-DF2": 0.33, "optB88-vdW": 0.36, "HSE06-D3(BJ)": 0.38, "ωB97M-V": 0.28, "spread": "0.10 eV (28%)"}, "vibrations": "calculated", "log10_prefactor_per_second_at_400_C": 12.4, "notes_on_the_results": {"doubts": ["An approximate top stands in for its transition state, so its rate is rough.", "Its top is a saddle that a separate search of ours found, and wasn't converged again here."]}}, "other_reactions": [{"equation": "MoO₂Cl₂ → MoO₂Cl* + Cl*", "doubts": ["Some of these results are doubtful; see the notes after them."], "r²SCAN+rVV10": {"reaction_energy_eV": -1.87}, "notes_on_the_results": {"doubts": ["At 400 °C its product mostly falls back.", "One of its bonds parts where no saddle was located, so its saddle is that of another stage.", "Its saddle is very loose, or another motion's."]}}, {"equation": "O–H* + MoO₂Cl₂ → O–MoOCl₂(OH)*", "doubts": ["Some of these results are doubtful; see the notes after them."], "r²SCAN+rVV10": {"reaction_energy_eV": -1.96}, "notes_on_the_results": {"doubts": ["At 400 °C its product mostly falls back.", "Its reaction energy is that of a lower form of the product, to which no way was calculated."]}}], "notes_on_the_results": {"doubts": ["D3's coefficients for Mo switch near these structures, by a step of about 0.09 eV for each such atom, so HSE06-D3(BJ)'s values are less sure."]}}}, "inhibitor_on_the_clean_surfaces": {"TiN(100)": {"cell": "1.16 nm², 104 atoms before the gas, 3×3 k-points and 510 eV", "whole_molecule": {"held_by": "1 bond between its N and the face's Ti and 1 bond between its C and the face's Ti", "shortest_distances_Å": {"its N to the face's Ti": 2.06, "its C to the face's Ti": 2.26}, "its_most_stretched_bond": "C–C, by 6%", "bader_charge_of_the_bound_molecule_e": -1.06, "binding_energy_eV": {"r²SCAN+rVV10": -1.34, "rev-vdW-DF2": -0.94, "optB88-vdW": -1.07, "spread": "0.40 eV (30%)"}, "vibrations": "calculated", "desorption": {"log10_prefactor_per_second_at_400_C": 17.9, "log10_rate_constant_per_second": {"r²SCAN+rVV10": [5.6, 8.4, 10.1], "rev-vdW-DF2": [9.5, 11.4, 12.5], "optB88-vdW": [8.2, 10.4, 11.7], "spread": [3.9, 3.0, 2.4]}}}, "fastest_reaction_by_r²SCAN+rVV10_at_400_C": {"equation": "pyridine → C₅H₄N* + H*, by C–H scission, on the face's metal atoms", "doubts": ["Some of these results are doubtful; see the notes after them."], "sort": "scission of one of its C–H bonds on the face's metal atoms", "lengths_at_its_top_Å": {"C–H, parting": 1.75}, "bader_charge_of_the_gas's_atoms_at_its_end_e": -1.12, "reaction_energy_eV": {"r²SCAN+rVV10": -0.69, "rev-vdW-DF2": -0.35, "optB88-vdW": -0.56, "spread": "0.34 eV (49%)"}, "vibrations": "calculated", "log10_prefactor_per_second_at_400_C": 14.3, "notes_on_the_results": {"doubts": ["By r²SCAN+rVV10 at 400 °C its H could return within a second, so its rate holds only if that H is carried off."]}}, "other_reactions": [{"equation": "pyridine → C₅H₄N* + H*, by C–H scission, with the H going to the face's N", "r²SCAN+rVV10": {"reaction_energy_eV": -0.17}, "notes_on_the_results": {"doubts": ["At 400 °C its product mostly falls back."]}}]}, "HfO₂": {"cell": "1.19 nm², 105 atoms before the gas, 1×1 k-points and 540 eV", "whole_molecule": {"held_by": "1 bond between its N and the face's Hf", "shortest_distances_Å": {"its N to the face's Hf": 2.52}, "bader_charge_of_the_bound_molecule_e": 0.04, "binding_energy_eV": {"r²SCAN+rVV10": -1.37, "rev-vdW-DF2": -1.19, "optB88-vdW": -1.4, "HSE06-D3(BJ)": -1.48, "ωB97M-V": -1.47, "spread": "0.29 eV (21%)"}, "vibrations": "calculated", "desorption": {"log10_prefactor_per_second_at_400_C": 16.8, "log10_rate_constant_per_second": {"r²SCAN+rVV10": [5.1, 7.7, 9.3], "rev-vdW-DF2": [6.8, 9.0, 10.4], "optB88-vdW": [4.7, 7.5, 9.1], "HSE06-D3(BJ)": [4.0, 6.9, 8.6], "ωB97M-V": [4.1, 7.0, 8.7], "spread": [2.8, 2.1, 1.8]}}}, "reactions": "None was found, of the sorts that are searched."}}, "inhibitor_layers": {"TiN(100)": {"form": "a layer of C₅H₄N from pyridine, held by C–Ti and N–Ti bonds (pyridine → C₅H₄N* + ½ H₂)", "doubts": ["Some of these results are doubtful; see the notes after them."], "molecules_in_the_cell": 8, "molecules_per_nm2": 4.5, "height_Å": 5.4, "bonds_to_the_face": {"C–Ti": {"for_each_molecule": 1.0, "mean_Å": 2.22}, "N–Ti": {"for_each_molecule": 1.0, "mean_Å": 2.19}}, "share_of_the_face_hidden_from_above": 0.89, "widest_opening_from_above_Å": 1.6, "widest_opening_with_one_missing_Å": 2.1, "energy_of_adding_the_first_eV": {"r²SCAN+rVV10": -0.8, "rev-vdW-DF2": -0.61, "optB88-vdW": -0.74, "spread": "0.19 eV (24%)"}, "loss_by_H₂": {"equation": "C₅H₄N* + H₂ → pyridine + H*", "reaction_energy_with_the_by_product_in_the_gas_eV": {"r²SCAN+rVV10": 0.79, "rev-vdW-DF2": 0.69, "optB88-vdW": 0.88, "spread": "0.19 eV (24%)"}, "vibrations": "calculated", "log10_rate_per_molecule_per_second": {"r²SCAN+rVV10": [-1.1, 0.0, 0.6], "rev-vdW-DF2": [-1.3, -0.2, 0.4], "optB88-vdW": [-1.7, -0.5, 0.2], "spread": [0.6, 0.5, 0.4]}}, "notes_on_the_results": {"doubts": ["The program warned of the cell with 1 molecule (density in vacuum).", "The program warned of the cell with 2 molecules (density in vacuum).", "The program warned of the cell with 3 molecules (density in vacuum).", "The program warned of the cell with 4 molecules (density in vacuum).", "The program warned of the cell with 5 molecules (density in vacuum).", "The program warned of the cell with 6 molecules (density in vacuum).", "The program warned of the cell with 7 molecules (density in vacuum).", "The program warned of the cell with 8 molecules (density in vacuum).", "The program warned of the cell with 9 molecules (density in vacuum).", "The program warned of the layer with a hole (density in vacuum)."]}}, "HfO₂": {"form": "a layer of whole pyridine molecules (pyridine → pyridine*)", "doubts": ["Some of these results are doubtful; see the notes after them."], "molecules_in_the_cell": 2, "molecules_per_nm2": 1.7, "height_Å": 3.2, "bonds_to_the_face": {"N–Hf": {"for_each_molecule": 1.0, "mean_Å": 2.47}}, "share_of_the_face_hidden_from_above": 0.38, "widest_opening_from_above_Å": 7.4, "widest_opening_with_one_missing_Å": 9.1, "face's_protons_left_in_the_cell": {"O–H": 8}, "energy_of_adding_the_first_eV": {"r²SCAN+rVV10": -1.37, "rev-vdW-DF2": -1.19, "optB88-vdW": -1.4, "HSE06-D3(BJ)": -1.48, "ωB97M-V": -1.47, "spread": "0.29 eV (21%)"}, "notes_on_the_results": {"doubts": ["By r²SCAN+rVV10 this form wouldn't be taken up in 100 s at 100 Pa and then stay for a second, between 100 and 300 °C, so the layer may not form.", "The layer that we call full hides 38% of the face, not counting the face's own groups, and has an opening 7.4 Å wide. One more molecule can be added, and only our criterion on its energy stops the layer there."]}}}, "precursor_on_a_full_layer": {"TiN(100)": {"cell": "1.78 nm², with 240 atoms in the slab and its layer, 2×2 k-points and a cutoff of 540 eV", "doubts": ["Some of these results are doubtful; see the notes after them."], "whole_molecule": {"held_by": "the charge that it has traded with the surface, with no bond or hydrogen bond, going by distances", "shortest_distances_Å": {"its Mo to an inhibitor's H": 2.91}, "height_of_its_Mo_above_the_undisturbed_layer's_highest_heavy_atom_Å": 1.7, "bader_charge_of_the_bound_molecule_e": -0.73, "binding_energy_eV": {"r²SCAN+rVV10": -1.21, "rev-vdW-DF2": -0.92, "optB88-vdW": -1.15, "spread": "0.29 eV (24%)"}, "vibrations": "estimated", "desorption": {"log10_prefactor_per_second_at_400_C": 16.4, "log10_rate_constant_per_second": {"r²SCAN+rVV10": [6.1, 8.5, 9.9], "rev-vdW-DF2": [9.0, 10.7, 11.7], "optB88-vdW": [6.7, 8.9, 10.3], "spread": [2.9, 2.2, 1.8]}}}, "notes_on_the_results": {"doubts": ["The bound precursor is partly or wholly an ion, with no bond to the face or the layer. Such ions repel, so this binding holds only for about one to a cell, and doesn't show that they would fill the sites. No hybrid checked that transfer of charge, which semilocal functionals tend to overstate."]}}, "HfO₂": "It wasn't calculated, since this layer isn't shown to stay at any of these temperatures, by any of the methods."}, "precursor_on_a_layer_with_one_molecule_missing": {"TiN(100)": {"cell": "1.78 nm², with 230 atoms in the slab and its layer, 2×2 k-points and a cutoff of 540 eV", "doubts": ["Some of these results are doubtful; see the notes after them."], "whole_molecule": {"held_by": "the charge that it has traded with the surface, with no bond or hydrogen bond, going by distances", "shortest_distances_Å": {"its O to an inhibitor's H": 2.25}, "height_of_its_Mo_above_the_undisturbed_layer's_highest_heavy_atom_Å": 1.4, "bader_charge_of_the_bound_molecule_e": -0.74, "binding_energy_eV": {"r²SCAN+rVV10": -1.29, "rev-vdW-DF2": -1.0, "optB88-vdW": -1.24, "spread": "0.29 eV (22%)"}, "vibrations": "estimated", "desorption": {"log10_prefactor_per_second_at_400_C": 16.4, "log10_rate_constant_per_second": {"r²SCAN+rVV10": [5.4, 7.9, 9.4], "rev-vdW-DF2": [8.2, 10.1, 11.2], "optB88-vdW": [5.9, 8.3, 9.7], "spread": [2.8, 2.2, 1.8]}}}, "notes_on_the_results": {"doubts": ["The bound precursor is partly or wholly an ion, with no bond to the face or the layer. Such ions repel, so this binding holds only for about one to a cell, and doesn't show that they would fill the sites. No hybrid checked that transfer of charge, which semilocal functionals tend to overstate."]}}, "HfO₂": "It wasn't calculated, since this layer isn't shown to stay at any of these temperatures, by any of the methods."}, "comparison": {"about": "These are calculated steps on ideal slabs, and no forecast of whether or where a film grows, even where the methods agree. A rule that we built on such steps called 22 of 50 published cases of selective deposition rightly (44%), where always saying “no selectivity” gets 25. What follows comes from the same states as the rates above. The precursor's uptake is how often an empty site gains it for at least a second. Where the bound molecule stays that long, every collision is assumed to count, less any that a calculated saddle before that state turns back. Otherwise it's the collisions times the chance of its likeliest reaction that leaves its central atom there. It has a range where a product can fall back or carry that atom off, or where the whole molecule, if it ignored its neighbours, would fill most sites but leaves within a second, as the further step that uses that state up takes a second or no time. Where r²SCAN+rVV10 has a by-product leave within that second, its calculated exit is the further step, and gives no range. By our own criterion the inhibitor stays where a lone molecule takes the layer's form within 100 s at 100 Pa, and then can't return to the gas within a second. A form that loses an H to a metal, or an acidic one to a bare metallic nitride's N or a metal's adsorbed O (whose hop to the metal is assumed), stays instead unless it's over 0.2 eV uphill in free energy, with that H adsorbed or gone as H₂ at 0.1 Pa, and always where we lack the H's energy. The layer is then taken to be complete, unless heat removes one of its molecules, or takes one over the top of a scission on a metal (other than a β hydrogen's), within a second, which may only thin it, and the precursor then has no rate. Nor has it where a form that wouldn't last crosses such a top, or loses one of two fragments other than H, sooner than it returns to the gas. Otherwise, where no form stays the surface is taken to be clean, though a few molecules may still break there, and where only another form does, whose layer wasn't calculated, the precursor has no rate. A layer is full by our own cut-off on what a further molecule gains, and a missing molecule's site is as it was before the inhibitor came. Further bonds, cross-links and reactions of a molecule's leftover ligands are left out, and only a few sorts of loss were searched. A form that has given off a by-product is assumed not to return, though on a hydroxylated oxide it might, by taking a neighbouring OH's proton.", "the_inhibitor's_fate": {"TiN(100)": {"note": "These leave out its decomposition, which has no calculated rate.", "r²SCAN+rVV10": ["stays unless it decomposes", "stays unless it decomposes", "stays but may not fill its layer"], "rev-vdW-DF2": ["stays unless it decomposes", "stays but may not fill its layer", "stays only if its by-product can't return"], "optB88-vdW": ["stays unless it decomposes", "stays unless it decomposes", "stays but may not fill its layer"]}, "HfO₂": {"r²SCAN+rVV10": ["doesn't stay", "doesn't stay", "doesn't stay"], "rev-vdW-DF2": ["doesn't stay", "doesn't stay", "doesn't stay"], "optB88-vdW": ["doesn't stay", "doesn't stay", "doesn't stay"], "HSE06-D3(BJ)": ["doesn't stay", "doesn't stay", "doesn't stay"], "ωB97M-V": ["doesn't stay", "doesn't stay", "doesn't stay"]}}, "log10_of_the_precursor's_uptake_on_TiN(100)_over_that_on_HfO₂": {"without the inhibitor": {"r²SCAN+rVV10": [0.0, 0.0, 0.0], "rev-vdW-DF2": [0.0, 0.0, 0.1], "optB88-vdW": [0.0, 0.0, 0.0], "spread": [0.0, 0.0, 0.1]}}, "at_400_C": {"the inhibitor": "By r²SCAN+rVV10, on TiN(100) the inhibitor stays unless it decomposes, and on HfO₂ it doesn't stay. On TiN(100) the layer's form lasts only if the H that it loses is carried off. On TiN(100) H₂ removes a better-held molecule of the layer in about 10^0 s (C₅H₄N* + H₂ → pyridine + H*, +0.8 eV). What that leaves can differ from the calculated gap. On TiN(100) no rate is given for the layer's loss by heat.", "without the inhibitor": "By r²SCAN+rVV10, on TiN(100) the precursor binds by 4.9 eV and stays, and is assumed to be taken up at every collision, which is an upper limit, as any barrier on its way in is left out. On HfO₂ the precursor is taken up by reacting (O–H* + MoO₂Cl₂ → O–MoO₂Cl* + HCl), at very roughly 10^4 s⁻¹. On HfO₂ the top is approximate, so the rate is rough. Its calculated uptake is within tenfold on the two by all 3 methods. It's over 1 s⁻¹ on both by all 3 methods."}}}